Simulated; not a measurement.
{"formula": "RbTlGeOSe2", "space_group": "C2/m", "property": "relaxed structure and formation energy", "method": {"name": "r²SCAN+rVV10", "program": "our DFT code"}, "notes": ["The values with spin–orbit coupling rest on a further run, with no atom moved. All the others leave it out. In our tests on six compounds, our DFT code and VASP differed by 0.01 eV per atom on average in the coupling's effect on the formation energy.", "The hull is built from a list of measured and predicted phases of these elements, in the same method. Most of those were relaxed by a learned potential and then loosely by DFT, which in a few left the potential's cell as it was.", "Without spin–orbit coupling, which lowers free atoms of Tl, Pb, Bi and Po, the cohesive energy is too high.", "A label such as Se1 counts that element's sites, in the structure's order.", "Our list of phases has no other structure of this formula, so none was compared.", "The gap in r²SCAN+rVV10 is typically 20 to 30% too narrow, by our tests."], "structure": {"cell": {"a": 13.086, "b": 6.61, "c": 9.914, "beta": 129.23}, "sites": [["Rb", "4i", 0.2147, 0, 0.1137], ["Tl", "4i", 0.1061, 0, 0.3816], ["Ge", "4i", 0.4021, 0, 0.8295], ["O", "4g", 0, 0.3075, 0], ["Se", "4i", 0.1904, 0, 0.7376], ["Se", "4i", 0.426, 0, 0.6199]], "relaxed_in": "r²SCAN+rVV10", "before_relaxation": {"source": "a calculated one from the Open Quantum Materials Database", "space_group": "P-1", "cell": {"a": 6.73, "b": 7.293, "c": 8.686, "alpha": 77.92, "beta": 67.47, "gamma": 63.89}, "sites": [["Rb", "2i", 0.2105, 0.1841, 0.3789], ["Tl", "2i", 0.1221, 0.6822, 0.0977], ["Ge", "2i", 0.4038, 0.528, 0.6648], ["O", "2i", 0.3067, 0.5042, 0.4983], ["Se", "2i", 0.208, 0.8654, 0.7463], ["Se", "2i", 0.4144, 0.2754, 0.8766]]}}, "values": {"formation_energy_eV_per_atom": -1.067, "energy_above_hull_meV_per_atom": 29, "cohesive_energy_eV_per_atom": 3.65, "band_gap_eV": 2.23, "gap_is_direct": false, "least_direct_gap_eV": 2.26, "density_g_per_cm3": 5.36, "volume_Å3_per_atom": 27.68, "magnetic_order": "none", "formation_energy_with_spin_orbit_eV_per_atom": -1.047, "band_gap_with_spin_orbit_eV": 2.14, "least_direct_gap_with_spin_orbit_eV": 2.16, "dimensions_of_bonding": 3, "is_polar": false, "nearest_neighbours_Å": {"Ge–O": 1.84, "Ge–Se": 2.29, "Tl–Se": 2.96, "Rb–O": 3.05}, "neighbours": {"Rb": "2 O at 3.05 Å (84° apart), 5 Se at 3.51 to 3.91 Å, 1 Tl at 3.72 Å and 2 Ge at 3.83 Å", "Tl": "5 Se at 2.96 to 3.33 Å, 1 Ge at 3.60 Å and 1 Rb at 3.72 Å", "Ge": "2 O at 1.84 Å (88° apart) and 2 Se at 2.29 and 2.30 Å [GeO₂Se₂ tetrahedron, angles 88 to 117°]", "O": "2 Ge at 1.84 Å (92° apart) and 2 Rb at 3.05 Å", "Se1": "1 Ge at 2.30 Å, 2 Tl at 2.96 and 3.26 Å and 3 Rb (2 at 3.51 and 1 at 3.54 Å)", "Se2": "1 Ge at 2.29 Å, 3 Tl (1 at 3.25 and 2 at 3.33 Å) and 2 Rb at 3.66 and 3.91 Å"}, "shortest_distances_of_other_pairs_Å": {"Ge–Ge": 2.65, "Tl–O": 3.71}, "lowest_mixture_of_other_formulas": [{"formula": "Rb2GeSe3", "space_group": "C2/m", "share_of_atoms": 0.389, "formation_energy_eV_per_atom": -1.026, "structure_is_from": "the Materials Project"}, {"formula": "Rb2Ge4O9", "space_group": "P-3c1", "share_of_atoms": 0.278, "formation_energy_eV_per_atom": -1.973, "structure_is_from": "the Materials Project"}, {"formula": "Tl4GeSe4", "space_group": "C2/c", "share_of_atoms": 0.25, "formation_energy_eV_per_atom": -0.457, "structure_is_from": "the Materials Project"}, {"formula": "Tl2Se", "space_group": "P3", "share_of_atoms": 0.083, "formation_energy_eV_per_atom": -0.424, "structure_is_by_analogy": true}], "energy_above_that_mixture_meV_per_atom": 29}, "notes_on_the_results": {"notes": ["DFT reaches this structure both by itself and after a learned potential has taken the relaxation's first steps. No distortion of lower symmetry was looked for, except any that an order of spins or orbitals brings, so the crystal may be unstable against one.", "The crystal's relaxation began in space group P-1 with 12 atoms in the primitive cell, and ended within 0.03 Å of the higher symmetry of space group C2/m.", "Through its 5 Se, Tl shares edges with 3 Tl and 1 Ge, and corners with 2 Tl (Tl–Se–Tl 166°) and 3 Ge. Through its 2 O and 2 Se, Ge shares edges with 1 Tl and 1 Ge, and corners with 3 Tl. That count leaves out Rb.", "The formation energy is relative to bcc Rb, hcp Tl, diamond Ge, O₂ molecules and trigonal Se.", "No moments survive from a start with parallel spins.", "The band gap is indirect, from a point near k = (0.19, 0.52, −0.36) to a point near k = (0, 0.67, 0). At their nearest, the two edges' k-points lie 0.27 Å⁻¹ apart. The least direct gap lies at a point near k = (0.02, 0.54, 0). Here k is in the reciprocal axes of the conventional cell."], "on_the_method": {"known_error": "On compounds with a large volume per atom in our tests, it missed measured formation enthalpies by 0.06 eV per atom and volumes by 1.7% on average. Its competing phases and elements may have used any of our builds. Put on one zero, their energies agreed within 0.13 meV per atom in nine of ten, but about one magnetic run in fifty ended in another state."}}, "run_times": {"relaxation_and_ground_state": ["The learned potential PET-MAD, first guess at the structure, which DFT may not use (12 atoms): 13 s on 4 vCPUs (AMD EPYC).", "Our DFT code, r²SCAN+rVV10 single point, 2 runs (12 atoms, 36 k-points, spin-polarised): 9 to 17 s each on 16 vCPUs.", "Our DFT code, r²SCAN+rVV10 single point (12 atoms, 18 k-points): 8 s on 4 vCPUs (AMD EPYC).", "Our DFT code, r²SCAN+rVV10 relaxation, 3 runs (12 atoms): from 8 s (18 k-points, 5 steps) to 24 s (120 k-points, 3 steps) on 16 vCPUs, summing to 52 s.", "Our DFT code, r²SCAN+rVV10 single point with band energies, 3 runs (12 atoms, 40 k-points): from 14 s (bands at 15 k-points) to 26 s (bands at 156 k-points) on 16 vCPUs (Intel Xeon), summing to 61 s.", "Our DFT code, r²SCAN+rVV10+SOC single point with band energies (12 atoms, 18 k-points, bands at 16 k-points): 15 s on 16 vCPUs (AMD EPYC).", "Together these used 42 vCPU-minutes."]}}